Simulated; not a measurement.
{"series": "Core levels after a step on several surfaces: first Sn(NMe₂)₄ binds at X–H and loses NMe₂ as HNMe₂; and in this step the grafted group loses NMe₂ as HNMe₂ to another X–H", "what_changes": "the surface", "about": "These values are gathered from the members' own records, and the series may have further members that aren't given here. A pair of members is compared in the methods that have both. The methods disagree on it if two put it in opposite orders, each by more than any stated margin, and it's otherwise too close to tell if one is within that margin. Signs are counted likewise. A percentage is null where the mean size is within the margin. Agreement between methods doesn't show that they're right.", "quantities": [{"quantity": "Sn 3d5/2 binding energy from the clean face's vacuum level, in eV", "methods_and_checks": ["Plane-wave PAW DFT in VASP 6.6.1, as the difference of total energies with and without a core hole, corrected on a surface for the hole's periodic images. Each functional takes the same structure, which r²SCAN+rVV10 in our DFT code relaxed, mostly from a learned potential's proposal. Each element's binding energies are tied to one measured line, so the functionals' agreement on their size shows little, and it's their changes between members that test them. The runs have a frozen core, and on our test molecules r²SCAN's 2p shifts of Al, Si, P and S were on average 6 to 7% larger than all-electron PySCF's, by up to 0.6 eV, and some metals' were off by as large a share or more. A small shift whose initial- and final-state parts nearly cancel can be off by a larger one. A member with unlike atoms of an element gives the sort that its note names. Unless the quantity names an element, that atom can be of another element from one member to the next, as the one that binds comes first. Outside metals each face has its own zero, its vacuum level, so a change of binding energy between faces includes that of their potentials, and spectra wouldn't show it as it stands. Members can differ in their site and coverage, and their own records have the known errors."], "members": [{"member": "amorphous InGaZnO₄ with 6.9 OH per nm²", "note": "3d5/2 of Sn in C4H12N2Sn, bonded to 2 N, and to 2 O of the surface; its own record has a doubt; its sort is unchecked against measurements", "r²SCAN": 490.91, "HSE06": 491.06, "PBEsol": 490.68}, {"member": "amorphous SiO₂ with 4.1 OH per nm²", "note": "3d5/2 of Sn in C4H12N2Sn, bonded to 2 N, and to 2 O of the surface; its sort is unchecked against measurements", "r²SCAN": 493.24, "HSE06": 493.39, "PBEsol": 493.01}, {"member": "hydroxylated monoclinic HfO₂(-111), with 2.3 terminal OH and 2.3 bridging OH per nm²", "note": "3d5/2 of Sn in C4H12N2Sn, bonded to 2 N, and to 2 O of the surface; its own record has a doubt; its sort is unchecked against measurements", "r²SCAN": 491.85, "HSE06": 492.01, "PBEsol": 491.61}, {"member": "hydroxylated rutile SnO₂(110), with 4.7 terminal OH and 4.7 bridging OH per nm²", "note": "3d5/2 of Sn in C4H12N2Sn, bonded to 2 N, and to 2 O of the surface; its own record has a doubt; its sort is unchecked against measurements", "r²SCAN": 492.26, "HSE06": 492.43, "PBEsol": 491.98}, {"member": "hydroxylated β-Ga₂O₃(010), with 5.8 terminal OH and 5.8 bridging OH per nm²", "note": "3d5/2 of Sn in C4H12N2Sn, bonded to 2 N, and to 4 O of the surface; its sort is unchecked against measurements", "r²SCAN": 491.13, "HSE06": 491.26, "PBEsol": 490.85}], "agreement": {"margin": 0.1, "all methods": {"on_each_member's_sign": {"agree": 5, "disagree": 0}, "on_each_pair's_order": {"agree": 10, "disagree": 0}}, "HSE06 against r²SCAN": {"on_each_member's_sign": {"agree": 5, "disagree": 0}, "on_each_pair's_order": {"agree": 10, "disagree": 0}, "mean_difference": 0.152, "mean_absolute_difference_as_percent_of_the_mean_size": 0.0, "mean_absolute_difference_in_changes_between_members_as_percent_of_their_mean_size": 1.6}, "PBEsol against r²SCAN": {"on_each_member's_sign": {"agree": 5, "disagree": 0}, "on_each_pair's_order": {"agree": 10, "disagree": 0}, "mean_difference": -0.252, "mean_absolute_difference_as_percent_of_the_mean_size": 0.1, "mean_absolute_difference_in_changes_between_members_as_percent_of_their_mean_size": 2.6}}}, {"quantity": "N 1s binding energy from the clean face's vacuum level, in eV", "methods_and_checks": ["Plane-wave PAW DFT in VASP 6.6.1, as the difference of total energies with and without a core hole, corrected on a surface for the hole's periodic images. Each functional takes the same structure, which r²SCAN+rVV10 in our DFT code relaxed, mostly from a learned potential's proposal. Each element's binding energies are tied to one measured line, so the functionals' agreement on their size shows little, and it's their changes between members that test them. The runs have a frozen core, and on our test molecules r²SCAN's 2p shifts of Al, Si, P and S were on average 6 to 7% larger than all-electron PySCF's, by up to 0.6 eV, and some metals' were off by as large a share or more. A small shift whose initial- and final-state parts nearly cancel can be off by a larger one. A member with unlike atoms of an element gives the sort that its note names. Unless the quantity names an element, that atom can be of another element from one member to the next, as the one that binds comes first. Outside metals each face has its own zero, its vacuum level, so a change of binding energy between faces includes that of their potentials, and spectra wouldn't show it as it stands. Members can differ in their site and coverage, and their own records have the known errors."], "members": [{"member": "amorphous InGaZnO₄ with 6.9 OH per nm²", "note": "1s of N in C4H12N2Sn, bonded to 2 C and Sn; its own record has a doubt; its sort is unchecked against measurements", "r²SCAN": 402.38, "HSE06": 402.46, "PBEsol": 402.54}, {"member": "amorphous SiO₂ with 4.1 OH per nm²", "note": "1s of N in C4H12N2Sn, bonded to 2 C and Sn; the mean of 1 at 404.31 and 1 at 404.90 in r²SCAN; its sort is unchecked against measurements", "r²SCAN": 404.61, "HSE06": 404.71, "PBEsol": 404.76}, {"member": "hydroxylated monoclinic HfO₂(-111), with 2.3 terminal OH and 2.3 bridging OH per nm²", "note": "1s of N in C4H12N2Sn, bonded to 2 C and Sn, and to Hf of the surface; its own record has a doubt; its sort is unchecked against measurements", "r²SCAN": 403.65, "HSE06": 403.79, "PBEsol": 403.77}, {"member": "hydroxylated rutile SnO₂(110), with 4.7 terminal OH and 4.7 bridging OH per nm²", "note": "1s of N in C4H12N2Sn, bonded to 2 C and Sn; the mean of 1 at 403.68 and 1 at 404.17 in r²SCAN; its own record has a doubt; its sort is unchecked against measurements", "r²SCAN": 403.93, "HSE06": 404.04, "PBEsol": 404.0}, {"member": "hydroxylated β-Ga₂O₃(010), with 5.8 terminal OH and 5.8 bridging OH per nm²", "note": "1s of N in C4H12N2Sn, bonded to 2 C and Sn; its sort is unchecked against measurements", "r²SCAN": 402.37, "HSE06": 402.43, "PBEsol": 402.49}], "agreement": {"margin": 0.1, "all methods": {"on_each_member's_sign": {"agree": 5, "disagree": 0}, "on_each_pair's_order": {"agree": 9, "disagree": 0, "too_close_to_tell": 1}}, "HSE06 against r²SCAN": {"on_each_member's_sign": {"agree": 5, "disagree": 0}, "on_each_pair's_order": {"agree": 9, "disagree": 0, "too_close_to_tell": 1}, "mean_difference": 0.098, "mean_absolute_difference_as_percent_of_the_mean_size": 0.0, "mean_absolute_difference_in_changes_between_members_as_percent_of_their_mean_size": 3.2}, "PBEsol against r²SCAN": {"on_each_member's_sign": {"agree": 5, "disagree": 0}, "on_each_pair's_order": {"agree": 9, "disagree": 0, "too_close_to_tell": 1}, "mean_difference": 0.124, "mean_absolute_difference_as_percent_of_the_mean_size": 0.0, "mean_absolute_difference_in_changes_between_members_as_percent_of_their_mean_size": 3.5}}}, {"quantity": "C 1s binding energy from the clean face's vacuum level, in eV", "methods_and_checks": ["Plane-wave PAW DFT in VASP 6.6.1, as the difference of total energies with and without a core hole, corrected on a surface for the hole's periodic images. Each functional takes the same structure, which r²SCAN+rVV10 in our DFT code relaxed, mostly from a learned potential's proposal. Each element's binding energies are tied to one measured line, so the functionals' agreement on their size shows little, and it's their changes between members that test them. The runs have a frozen core, and on our test molecules r²SCAN's 2p shifts of Al, Si, P and S were on average 6 to 7% larger than all-electron PySCF's, by up to 0.6 eV, and some metals' were off by as large a share or more. A small shift whose initial- and final-state parts nearly cancel can be off by a larger one. A member with unlike atoms of an element gives the sort that its note names. Unless the quantity names an element, that atom can be of another element from one member to the next, as the one that binds comes first. Outside metals each face has its own zero, its vacuum level, so a change of binding energy between faces includes that of their potentials, and spectra wouldn't show it as it stands. Members can differ in their site and coverage, and their own records have the known errors."], "members": [{"member": "amorphous InGaZnO₄ with 6.9 OH per nm²", "note": "1s of C in C4H12N2Sn, bonded to 3 H and N; its own record has a doubt; its sort is unchecked against measurements", "r²SCAN": 289.94, "HSE06": 289.99, "PBEsol": 289.89}, {"member": "amorphous SiO₂ with 4.1 OH per nm²", "note": "1s of C in C4H12N2Sn, bonded to 3 H and N; its sort is unchecked against measurements", "r²SCAN": 291.64, "HSE06": 291.67, "PBEsol": 291.59}, {"member": "hydroxylated monoclinic HfO₂(-111), with 2.3 terminal OH and 2.3 bridging OH per nm²", "note": "1s of C in C4H12N2Sn, bonded to 3 H and N; its own record has a doubt; its sort is unchecked against measurements", "r²SCAN": 290.57, "HSE06": 290.63, "PBEsol": 290.5}, {"member": "hydroxylated rutile SnO₂(110), with 4.7 terminal OH and 4.7 bridging OH per nm²", "note": "1s of C in C4H12N2Sn, bonded to 3 H and N; its own record has a doubt; its sort is unchecked against measurements", "r²SCAN": 291.24, "HSE06": 291.29, "PBEsol": 291.13}, {"member": "hydroxylated β-Ga₂O₃(010), with 5.8 terminal OH and 5.8 bridging OH per nm²", "note": "1s of C in C4H12N2Sn, bonded to 3 H and N; its sort is unchecked against measurements", "r²SCAN": 289.97, "HSE06": 290.02, "PBEsol": 289.88}], "agreement": {"margin": 0.1, "all methods": {"on_each_member's_sign": {"agree": 5, "disagree": 0}, "on_each_pair's_order": {"agree": 9, "disagree": 0, "too_close_to_tell": 1}}, "HSE06 against r²SCAN": {"on_each_member's_sign": {"agree": 5, "disagree": 0}, "on_each_pair's_order": {"agree": 9, "disagree": 0, "too_close_to_tell": 1}, "mean_difference": 0.048, "mean_absolute_difference_as_percent_of_the_mean_size": 0.0, "mean_absolute_difference_in_changes_between_members_as_percent_of_their_mean_size": 1.3}, "PBEsol against r²SCAN": {"on_each_member's_sign": {"agree": 5, "disagree": 0}, "on_each_pair's_order": {"agree": 9, "disagree": 0, "too_close_to_tell": 1}, "mean_difference": -0.074, "mean_absolute_difference_as_percent_of_the_mean_size": 0.0, "mean_absolute_difference_in_changes_between_members_as_percent_of_their_mean_size": 3.4}}}, {"quantity": "shift from the substrate's own line, of a surface atom that the species has changed, in eV", "methods_and_checks": ["Plane-wave PAW DFT in VASP 6.6.1, as the difference of total energies with and without a core hole, corrected on a surface for the hole's periodic images. Each functional takes the same structure, which r²SCAN+rVV10 in our DFT code relaxed, mostly from a learned potential's proposal. Each element's binding energies are tied to one measured line, so the functionals' agreement on their size shows little, and it's their changes between members that test them. The runs have a frozen core, and on our test molecules r²SCAN's 2p shifts of Al, Si, P and S were on average 6 to 7% larger than all-electron PySCF's, by up to 0.6 eV, and some metals' were off by as large a share or more. A small shift whose initial- and final-state parts nearly cancel can be off by a larger one. A member with unlike atoms of an element gives the sort that its note names. Unless the quantity names an element, that atom can be of another element from one member to the next, as the one that binds comes first. Outside metals each face has its own zero, its vacuum level, so a change of binding energy between faces includes that of their potentials, and spectra wouldn't show it as it stands. Members can differ in their site and coverage, and their own records have the known errors."], "members": [{"member": "amorphous InGaZnO₄ with 6.9 OH per nm²", "note": "1s of surface O bonded to Ga, and to Sn of the species; its own record has a doubt; its sort is unchecked against measurements", "r²SCAN": 0.09, "HSE06": 0.15, "PBEsol": 0.07}, {"member": "amorphous SiO₂ with 4.1 OH per nm²", "note": "1s of surface O bonded to Si, and to Sn of the species; its sort is unchecked against measurements", "r²SCAN": -0.77, "HSE06": -0.73, "PBEsol": -0.71}, {"member": "hydroxylated monoclinic HfO₂(-111), with 2.3 terminal OH and 2.3 bridging OH per nm²", "note": "4f7/2 of surface Hf bonded to 6 O, and to N of the species; its own record has a doubt; its sort is unchecked against measurements", "r²SCAN": 0.06, "HSE06": 0.09, "PBEsol": 0.04}, {"member": "hydroxylated rutile SnO₂(110), with 4.7 terminal OH and 4.7 bridging OH per nm²", "note": "1s of surface O bonded to Sn, and to Sn of the species; its own record has a doubt; its sort is unchecked against measurements", "r²SCAN": -0.46, "HSE06": -0.45, "PBEsol": -0.38}, {"member": "hydroxylated β-Ga₂O₃(010), with 5.8 terminal OH and 5.8 bridging OH per nm²", "note": "1s of surface O bonded to H and Ga, and to Sn of the species; its sort is unchecked against measurements", "r²SCAN": 1.09, "HSE06": 1.08, "PBEsol": 0.96}], "agreement": {"margin": 0.1, "all methods": {"on_each_member's_sign": {"agree": 3, "disagree": 0, "too_close_to_tell": 2}, "on_each_pair's_order": {"agree": 9, "disagree": 0, "too_close_to_tell": 1}}, "HSE06 against r²SCAN": {"on_each_member's_sign": {"agree": 3, "disagree": 0, "too_close_to_tell": 2}, "on_each_pair's_order": {"agree": 9, "disagree": 0, "too_close_to_tell": 1}, "mean_difference": 0.026, "mean_absolute_difference_as_percent_of_the_mean_size": 6.1, "mean_absolute_difference_in_changes_between_members_as_percent_of_their_mean_size": 4.0}, "PBEsol against r²SCAN": {"on_each_member's_sign": {"agree": 3, "disagree": 0, "too_close_to_tell": 2}, "on_each_pair's_order": {"agree": 9, "disagree": 0, "too_close_to_tell": 1}, "mean_difference": -0.006, "mean_absolute_difference_as_percent_of_the_mean_size": 12.6, "mean_absolute_difference_in_changes_between_members_as_percent_of_their_mean_size": 11.7}}}]}